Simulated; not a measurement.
{"formula": "NbTe5", "space_group": "Cmcm", "property": "magnetic ground state among collinear orders", "method": {"name": "r²SCAN+rVV10", "program": "dft", "known_error": "On metals with no moment on V to Ni or in an f shell in our tests, it told rightly whether a magnet has a net moment or is an antiferromagnet in 4 of 7, gave moments to 7 of 18 that have no magnetic order, and made weak magnets' moments several times too large. Its competing phases and elements may have used one too. Put on one zero, their energies agreed within 0.13 meV per atom in nine of ten, but about one magnetic run in fifty ended in another state."}, "notes": ["The moments are spins alone, and a site's is that within a sphere whose radius is about 0.4 of its atom's shortest bond.", "The values with spin–orbit coupling rest on a further run, with no atom moved and the spins started along c. All the others leave it out."], "caution": "Some of these results are doubtful; see the notes after them.", "values": {"magnetic_order": "antiferromagnetic", "kind_of_order_is_decided_in_this_method": true, "net_moment_μB_per_formula_unit": 0.0, "site_moments_μB": {"Nb": [0.46, -0.46]}, "with_spin_orbit": {"sizes_of_spin_moments_μB": {"Nb": 0.36}}, "without_it_on_the_same_k_points": {"sizes_of_spin_moments_μB": {"Nb": 0.36}}, "list_of_orders": [{"order": "the ground state's order (spins opposed in all of the Nb–Nb pairs at 3.80 Å)", "energy_meV_per_magnetic_atom": -5.1}, {"order": "no moments", "energy_meV_per_magnetic_atom": 0}]}, "structure": {"cell": {"a": 3.86, "b": 14.528, "c": 13.798}, "sites": [["Nb", "4c", 0, 0.1969, 0.25], ["Te", "4c", 0, 0.8435, 0.25], ["Te", "8f", 0, 0.2949, 0.0678], ["Te", "8f", 0, 0.421, 0.6522]], "relaxed_in": "r²SCAN+rVV10", "starting_structure": "a calculated one from the Open Quantum Materials Database"}, "ground_state": {"method": "r²SCAN+rVV10", "program": "dft", "energy_above_hull_meV_per_atom": 62}, "notes_on_the_results": {"notes": ["By their coarse meshes of k-points, the list's energies can be several meV off.", "Spins are opposed in all of the Nb–Nb pairs at 3.86 Å. The spins form (110) layers 1.5 to 2.3 Å apart, two up and two down. Only some starts reach its moments, and DFT often gives such a metal moments that the real one lacks, so this one's may not be real.", "This is the lowest state found from ten collinear starts. The list's distances and energies, per Nb, are from rougher runs with fewer k-points, on the structure relaxed from parallel spins. With the two compared states relaxed and with the full k-points, this state lies 8.2 meV per Nb below the state without moments."]}}